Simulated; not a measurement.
{"formula": "CsPu2F8", "space_group": "C2/m", "property": "Bader charges", "method": {"name": "r²SCAN+U (U = 1 eV on Pu), with Bader's analysis of the density", "program": "our DFT code", "known_error": "In our tests on over 100 crystals, our DFT code's and VASP's mean charges of an element differed by 0.01 e in the median, and by about 0.3 e at most, in perchlorates, where our DFT code's match a calculation with all the electrons."}, "notes": ["A Bader charge is not an oxidation state: in a salt it's usually smaller, and in an alloy it also counts how the atoms share the space.", "Our own script averages the atoms' charges, and gives any maximum of the density on a bond between two like atoms of a non-metal or metalloid to those atoms.", "Electrons between the atoms, as in an electride, count as an atom's unless the density has a maximum there.", "The values leave out spin–orbit coupling.", "The remaining notes are on the crystal's structure and ground state.", "r²SCAN+U can choose the wrong magnetic order, or give one to a crystal that really has none."], "caution": "The crystal's structure or ground state is in some doubt; see the notes after the results.", "structure": {"cell": {"a": 7.163, "b": 11.283, "c": 4.505, "beta": 96.24}, "sites": [["Cs", "2a", 0, 0, 0], ["Pu", "4h", 0, 0.3265, 0.5], ["F", "4g", 0, 0.2756, 0], ["F", "4i", 0.4052, 0, 0.2527], ["F", "8j", 0.1887, 0.1515, 0.5625]], "relaxed_in": "r²SCAN+U (U = 1 eV on Pu)", "starting_structure": "a calculated one from the Alexandria database"}, "values": {"mean_charges_e": {"Cs": 0.94, "Pu": 2.62, "F": -0.77}, "mean_basin_volumes_Å3": {"Cs": 32.0, "Pu": 16.2, "F": 14.6}}, "ground_state": {"method": "r²SCAN+U", "program": "our DFT code", "energy_above_hull_meV_per_atom": 0, "magnetic_order": "ferromagnetic", "kind_of_order_is_decided_in_this_method": false}, "notes_on_the_results": {"notes": ["The remaining notes are on the crystal's structure and ground state.", "The ground state's moments on plutonium are the spins alone, without the orbital moments that spin–orbit coupling brings. The real moments on plutonium, and their order, may be quite different, or they may vanish.", "The magnetic order is undecided, since the lowest states are too close to rank with confidence.", "The ground state's Fermi level lies about 0.1 eV above a gap of about 1.4 eV, with 1 electron between them for every 11 atoms, and less than 0.1 eV below a gap of about 0.6 eV, with 1 hole between them for every 11 atoms.", "The crystal comes out as a metal with its U, which suits insulators: a U favours moments, and an order of charges or orbitals that would open a gap can be missed."]}, "run_times": {"this_property": ["Our DFT code, r²SCAN+U single point with Bader charges (11 atoms, 768 k-points, spin-polarised): 2.5 min on 16 vCPUs (Intel Xeon)."]}}